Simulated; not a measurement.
{"series": "Films of MoB (space group I4_1/amd) with diffuse faces", "what_changes": "the face and the current's direction", "about": "These values are gathered from the members' own records, and the series may have further members that aren't given here. A pair of members is compared in the methods that have both. The methods disagree on it if two put it in opposite orders, each by more than any stated margin, and it's otherwise too close to tell if one is within that margin. Signs are counted likewise. A percentage is null where the mean size is within the margin. Agreement between methods doesn't show that they're right.", "quantities": [{"quantity": "the resistivity at 10 nm and 295 K, in µΩ cm", "methods_and_checks": ["Plane-wave PAW DFT, on perfect crystals, each at its functional's own 0 K lattice. Each film or square line is a flawless single crystal at 295 K, with the bulk's bands, and with walls that are assumed to scatter every electron diffusely. Grain boundaries, liners, surface states and confinement are left out, so the narrowest widths only show that model's limit. It's solved in the relaxation-time approximation, in which each state takes the transport time of the nearest patch of the Fermi surface in the bulk's full Boltzmann solution for scattering by phonons. A mean is over 192 evenly spread orientations, as for long grains in series. This model passed its lab check on elemental metals' films. With diffuse faces the main method differed from 16 measured rises in resistivity of thin single-crystal films, of 6 elemental metals and nearly all from one laboratory, by 39% on average (12 too low), where our limit for passing is 50%, and gave about half of the one magnet's. It differed from 12 less certain values by a factor of 1.5 on average. An earlier study of this model missed a stricter limit on more films. Lines are unchecked. No compound has a firm check. The indices count a conventional cell whose a, b and c are 3.12, 3.12 and 16.96 Å."], "members": [{"member": "(001), with the current along [100]", "r²SCAN": 15.6, "PBEsol": 15.5, "RPBE": 16.9, "r²SCAN with spin–orbit coupling": 16.1}, {"member": "(001), with the current at right angles to [100]", "r²SCAN": 15.6, "PBEsol": 15.5, "RPBE": 16.9, "r²SCAN with spin–orbit coupling": 16.1}, {"member": "(100), with the current along [010]", "r²SCAN": 17.2, "PBEsol": 16.9, "RPBE": 18.5, "r²SCAN with spin–orbit coupling": 17.7}, {"member": "(100), with the current at right angles to [010]", "r²SCAN": 23.6, "PBEsol": 22.8, "RPBE": 25.1, "r²SCAN with spin–orbit coupling": 24.1}, {"member": "(110), with the current along [1-10]", "r²SCAN": 15.4, "PBEsol": 15.3, "RPBE": 16.7, "r²SCAN with spin–orbit coupling": 15.8}, {"member": "(110), with the current at right angles to [1-10]", "r²SCAN": 23.6, "PBEsol": 22.8, "RPBE": 25.1, "r²SCAN with spin–orbit coupling": 24.1}, {"member": "(101), with the current along [010]", "r²SCAN": 17.2, "PBEsol": 17.0, "RPBE": 18.5, "r²SCAN with spin–orbit coupling": 17.7}, {"member": "(101), with the current at right angles to [010]", "r²SCAN": 23.4, "PBEsol": 22.6, "RPBE": 24.9, "r²SCAN with spin–orbit coupling": 24.0}, {"member": "(111), with the current along [1-10]", "r²SCAN": 15.5, "PBEsol": 15.3, "RPBE": 16.7, "r²SCAN with spin–orbit coupling": 15.9}, {"member": "(111), with the current at right angles to [1-10]", "r²SCAN": 23.4, "PBEsol": 22.6, "RPBE": 24.9, "r²SCAN with spin–orbit coupling": 23.9}], "agreement": {"margin": 0.2, "all methods": {"on_each_member's_sign": {"agree": 10, "disagree": 0}, "on_each_pair's_order": {"agree": 32, "disagree": 0, "too_close_to_tell": 13}}, "PBEsol against r²SCAN": {"on_each_member's_sign": {"agree": 10, "disagree": 0}, "on_each_pair's_order": {"agree": 32, "disagree": 0, "too_close_to_tell": 13}, "mean_difference": -0.42, "mean_absolute_difference_as_percent_of_the_mean_size": 2.2, "mean_absolute_difference_in_changes_between_members_as_percent_of_their_mean_size": 8.6}, "RPBE against r²SCAN": {"on_each_member's_sign": {"agree": 10, "disagree": 0}, "on_each_pair's_order": {"agree": 32, "disagree": 0, "too_close_to_tell": 13}, "mean_difference": 1.37, "mean_absolute_difference_as_percent_of_the_mean_size": 7.2, "mean_absolute_difference_in_changes_between_members_as_percent_of_their_mean_size": 3.0}, "r²SCAN with spin–orbit coupling against r²SCAN": {"on_each_member's_sign": {"agree": 10, "disagree": 0}, "on_each_pair's_order": {"agree": 32, "disagree": 0, "too_close_to_tell": 13}, "mean_difference": 0.49, "mean_absolute_difference_as_percent_of_the_mean_size": 2.6, "mean_absolute_difference_in_changes_between_members_as_percent_of_their_mean_size": 1.3}}}]}